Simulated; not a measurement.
{"title": "Au dissolved in CoSi₂", "series": ["Au in silicides, between the sites", "Au in silicides, on a metal's site", "Au in silicides, on a non-metal's site", "Guests in CoSi₂, between the sites", "Guests in CoSi₂, on the Co site", "Guests in CoSi₂, on the Si site"], "method": "Plane-wave PAW DFT in our DFT code, in a neutral periodic cell of the ideal crystal, of fixed size, at 0 K, with no zero-point energy or spin–orbit coupling. The learned potential PET-OMat-S 1.0 proposed starting structures, and gives none of the values. r²SCAN relaxed them with quicker settings: a 2×2×2 k-mesh, a smearing of 0.2 eV, coarser grids, larger cores for a host's late metals, and plane waves that fade out around 390 eV. r²SCAN's energies are single points at those structures, on a 5×5×5 mesh (interpolated from a coarser one) with that cutoff at 510 eV and a search for lower electronic and magnetic states, and are extrapolated from a smearing of 0.1 eV to none. PBEsol, RPBE and optB86b-vdW gave single points on the coarse mesh, with spin only where r²SCAN has moments and with those structures stretched to each one's own lattice, and take r²SCAN's correction for the mesh.", "definitions": "A solution energy is that of putting one guest atom in the crystal, and is positive where that costs energy. The guest comes from face-centred cubic Au. A removed host atom goes to a reservoir at either of two limits. Each is where the host meets that pure element (hexagonal close-packed Co; diamond-cubic Si) or, if that comes first, where the other element's vacancies cost nothing. Each method has its own limits, which are named as in r²SCAN. These are outer bounds, which ignore antisites, the host's other compounds and any that the guest would form. A relaxation volume is by how much the defect would swell a free crystal, from the cell's pressure. The strain energy is roughly what that swelling would take off the solution energy, and hasn't been taken off. A route's highest saddle includes the making of any vacancy, and so is its activation energy in equilibrium, along its easiest direction. Routes and sites that aren't listed aren't compared, and may be lower.", "known_errors": "These solution energies haven't been checked against measurements. Interstitials' barriers in compounds haven't been checked against measurements. In compounds, activation energies were on average 51% off the measured ones, and 9 of 10 were too high. That misses our mark for the values. In tests, a final mesh 1.6 times as dense moved 9 solution energies by 0.03 eV on average (0.9% of their size, and 0.06 eV at most). Cells of twice the size moved 15 solution energies by 0.05 eV on average (1.4% of their size, and 0.19 eV at most). VASP in our DFT code's place moved 9 solution energies by 0.01 eV on average (0.3% of their size, and 0.03 eV at most).", "doubts": ["Some of these results are doubtful; see the notes after them."], "host": {"name": "CoSi₂", "structure": "fluorite", "space_group": "Fm-3m (225)", "r²SCAN lattice constants, Å": [5.316, 5.316, 5.316], "r²SCAN bulk modulus, GPa": 197, "supercell": "192 sites, at least 15.04 Å from their images", "formation energy, eV per atom": {"r²SCAN": -0.41, "PBEsol": -0.58, "RPBE": -0.41, "optB86b-vdW": -0.45}, "r²SCAN mean Bader charges, e": {"Co": -1.16, "Si": 0.58}, "r²SCAN chemical potentials, in eV from the pure elements'": {"Co-rich": {"Co": 0.0, "Si": -0.62}, "Si-rich": {"Co": -1.23, "Si": 0.0}}}, "sites": {"on the Co site": {"solution energy, eV": {"against pure Co": {"r²SCAN": 1.8, "PBEsol": 1.96, "RPBE": 1.86, "optB86b-vdW": 1.99}, "Co-rich": {"r²SCAN": 1.8, "PBEsol": 1.96, "RPBE": 1.86, "optB86b-vdW": 1.99}, "Si-rich": {"r²SCAN": 0.57, "PBEsol": 0.22, "RPBE": 0.62, "optB86b-vdW": 0.65}}, "agreement": "r²SCAN, PBEsol, RPBE and optB86b-vdW put its value against pure Co from 1.80 to 1.99 eV, a spread of 11% of r²SCAN's value.", "in r²SCAN": {"guest's nearest atoms' distances, Å": {"Si": [2.5, 2.5, 2.5, 2.5, 2.5, 2.51, 2.51, 2.51]}, "guest's Bader charge, e": -1.84, "guest's Bader volume, Å³": 22.5, "guest's moment, μB": 0.0, "relaxation volume, Å³": 11.8, "those distances in the perfect crystal, Å": {"Si": [2.3, 2.3, 2.3, 2.3, 2.3, 2.3, 2.3, 2.3]}, "guest's distance from the site, Å": 0.0, "largest move of a host atom, Å": 0.21, "strain energy of the fixed cell, eV": 0.04, "atoms around the guest (x y z from it, Å)": "Si -1.44 -1.44 1.45; Si 1.45 -1.44 1.44; Si 1.45 -1.44 -1.44; Si -1.45 1.45 1.44; Si -1.44 1.45 -1.45; Si 1.44 1.45 -1.45; Si -1.45 -1.45 -1.45; Si 1.45 1.45 1.45"}}, "on the Si site": {"solution energy, eV": {"against pure Si": {"r²SCAN": 2.33, "PBEsol": 2.3, "RPBE": 2.07, "optB86b-vdW": 2.1}, "Co-rich": {"r²SCAN": 1.71, "PBEsol": 1.43, "RPBE": 1.45, "optB86b-vdW": 1.43}, "Si-rich": {"r²SCAN": 2.33, "PBEsol": 2.3, "RPBE": 2.07, "optB86b-vdW": 2.1}}, "agreement": "r²SCAN, PBEsol, RPBE and optB86b-vdW put its value against pure Si from 2.07 to 2.33 eV, a spread of 11% of r²SCAN's value.", "in r²SCAN": {"guest's nearest atoms' distances, Å": {"Co": [2.41, 2.41, 2.41, 2.41], "Si": [2.72, 2.72, 2.72, 2.72, 2.72, 2.72]}, "guest's Bader charge, e": -0.55, "guest's Bader volume, Å³": 18.6, "guest's moment, μB": 0.0, "relaxation volume, Å³": 8.1, "those distances in the perfect crystal, Å": {"Co": [2.3, 2.3, 2.3, 2.3], "Si": [2.66, 2.66, 2.66, 2.66, 2.66, 2.66]}, "guest's distance from the site, Å": 0.0, "largest move of a host atom, Å": 0.11, "strain energy of the fixed cell, eV": 0.02, "atoms around the guest (x y z from it, Å)": "Co -1.39 -1.39 -1.39; Co 1.39 1.39 -1.39; Co -1.39 1.39 1.39; Co 1.39 -1.39 1.39; Si 0.00 0.00 -2.72; Si 0.00 -2.72 0.00; Si -2.72 0.00 0.00; Si 2.72 0.00 0.00; Si 0.00 2.72 0.00; Si 0.00 0.00 2.72"}}, "added, as an interstitial": {"solution energy, eV": {"r²SCAN": 1.47, "PBEsol": 1.27, "RPBE": 1.45, "optB86b-vdW": 1.54}, "agreement": "r²SCAN, PBEsol, RPBE and optB86b-vdW put it from 1.27 to 1.54 eV, a spread of 18% of r²SCAN's value.", "in r²SCAN": {"form": "The guest is on a site of Co, 0.04 Å from its centre. An atom of Co (2.7 Å from the guest) lies off the sites, 2.44 Å from an atom of Si.", "guest's nearest atoms' distances, Å": {"Si": [2.5, 2.5, 2.5, 2.5, 2.56, 2.56, 2.56, 2.56], "Co": [2.66]}, "guest's Bader charge, e": -1.69, "guest's Bader volume, Å³": 21.7, "guest's moment, μB": 0.0, "relaxation volume, Å³": 14.8, "atoms around the guest (x y z from it, Å)": "Si 1.42 1.45 -1.45; Si 1.42 -1.45 1.45; Si 1.42 -1.45 -1.45; Si 1.42 1.46 1.46; Si -1.44 1.49 -1.49; Si -1.44 -1.49 1.49; Si -1.44 1.49 1.49; Si -1.44 -1.49 -1.49; Co -2.66 0.00 0.00", "strain energy of the fixed cell, eV": 0.06}}}, "compared": {"Co-rich": {"lowest of these sites": {"r²SCAN": "interstitial", "PBEsol": "interstitial", "RPBE": "Si site", "optB86b-vdW": "Si site"}, "each route's highest saddle over the guest on its lowest site, eV": {"as an interstitial": {"r²SCAN": 3.16, "PBEsol": 3.11, "RPBE": 2.81, "optB86b-vdW": 3.03}, "by Si vacancies": {"r²SCAN": 2.51, "PBEsol": 2.37, "RPBE": 1.78, "optB86b-vdW": 1.98}}, "lowest of these routes": {"r²SCAN": "by Si vacancies", "PBEsol": "by Si vacancies", "RPBE": "by Si vacancies", "optB86b-vdW": "by Si vacancies"}}, "Si-rich": {"lowest of these sites": {"r²SCAN": "Co site", "PBEsol": "Co site", "RPBE": "Co site", "optB86b-vdW": "Co site"}, "each route's highest saddle over the guest on its lowest site, eV": {"as an interstitial": {"r²SCAN": 4.06, "PBEsol": 4.16, "RPBE": 3.63, "optB86b-vdW": 3.81}, "by Si vacancies": {"r²SCAN": 4.64, "PBEsol": 5.15, "RPBE": 3.84, "optB86b-vdW": 4.11}}, "lowest of these routes": {"r²SCAN": "as an interstitial", "PBEsol": "as an interstitial", "RPBE": "as an interstitial", "optB86b-vdW": "as an interstitial"}}}, "notes_on_the_results": {"doubts": ["With the quicker settings r²SCAN also found a structure 0.24 eV under the lowest interstitial, in which the defect has come apart or disordered the host. It isn't counted.", "The route as an interstitial has doubts, which its own record lists.", "The route by Si vacancies has doubts, which its own record lists."]}, "run_times": ["r²SCAN relaxation of the perfect supercell, in our DFT code (192 atoms): 121 s on 16 vCPUs (AMD EPYC).", "r²SCAN single points at the full cutoff, on the fine mesh with a search for lower electronic states, and on the coarse mesh, in our DFT code, 5 runs (192 to 193 atoms): 898 to 4,554 s each on 32 vCPUs (AMD EPYC, AMD EPYC 9755, Intel Xeon).", "single points in PBEsol, RPBE, optB86b-vdW, in our DFT code, 3 runs (192 atoms): 211 to 453 s each on 8 vCPUs (AMD EPYC).", "relaxations of a reference crystal or molecule in each functional, in our DFT code, 8 runs (1 to 8 atoms): 6 to 29 s each on 8 vCPUs (AMD EPYC, Intel Xeon).", "a search for single sites' forms with the learned potential PET-OMat-S 1.0, which only proposes structures, 2 runs (192 atoms): 190 to 196 s each on 4 vCPUs (AMD EPYC).", "r²SCAN relaxations of one site, in our DFT code, 2 runs (192 atoms): 131 to 183 s each on 8 vCPUs (AMD EPYC, Intel Xeon).", "a search for forms and paths with the learned potential PET-OMat-S 1.0, which only proposes structures, 2 runs (193 atoms): 3,044 to 6,753 s each on 8 vCPUs (AMD EPYC, Intel Xeon).", "a stretch of the search for the lowest path, which is many r²SCAN relaxations and elastic bands, in our DFT code, 9 runs (193 atoms): 11 to 6,491 s each on 16 vCPUs (AMD EPYC, Intel Xeon).", "r²SCAN single points at the full cutoff, on the fine mesh with a search for lower electronic states, and on the coarse mesh, in our DFT code, 2 runs (193 atoms): 85 to 87 s each on one H100.", "single points in PBEsol, RPBE, optB86b-vdW, in our DFT code (193 atoms): 6,375 s on 16 vCPUs (Intel Xeon)."]}